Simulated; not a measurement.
{"formula": "K2O", "space_group": "Fm-3m", "property": "relaxed structure and ground state", "method": {"name": "optB86b-vdW", "program": "VASP 6.6.1", "in_general": "The crystal is relaxed with density functional theory in VASP, a plane-wave PAW code, using optB86b-vdW, a nonlocal van der Waals functional, with spin. DFT starts from a learned potential's guess (PET-MAD or PET-OMat) where that lies near the starting structure, and from the starting structure too where the guess goes far. A few collinear magnetic orders are tried wherever a moment survives, and the relaxation keeps the starting symmetry unless such an order lowers it. All this is at 0 K, for perfectly ordered crystals, without zero-point energy, spin–orbit coupling or a Hubbard U. VASP gives the energies, forces and stresses, and our own optimiser moves the atoms and the cell, with the stress corrected for the finite cutoff."}, "structure": {"cell": {"a": 6.362}, "sites": [["K", "8c", 0.25, 0.25, 0.25], ["O", "4a", 0, 0, 0]], "relaxed_in": "optB86b-vdW", "starting_structure": "a measured one from the Crystallography Open Database", "before_relaxation": {"space_group": "Fm-3m", "cell": {"a": 6.436}, "sites": [["K", "8c", 0.25, 0.25, 0.25], ["O", "4a", 0, 0, 0]]}}, "values": {"volume_Å3_per_atom": 21.46, "density_g_per_cm3": 2.43, "formation_energy_eV_per_atom": -1.199, "band_gap_eV": 1.85, "least_direct_gap_eV": 2.36, "magnetic_order": "none"}, "measured": ["Measured at an unlisted temperature: a = 6.436 Å (Zintl et al., Zeitschrift für Elektrochemie und angewandte physikalische Chemie 40, 588, 1934; COD 1010878). Cells that old were often given in kX units, and so may be 0.2% too short. The relaxed volume is 3.4% smaller."], "notes_on_the_results": {"notes": ["Relaxed K₂O: space group Fm-3m, 3 atoms in the primitive cell, 21.46 Å³ per atom, 2.43 g/cm³", "Neighbours: K has 4 O at 2.75 Å [KO₄ tetrahedron]. O has 8 K at 2.75 Å [OK₈ cube]. The shortest K–K distance is 3.18 Å.", "Formation energy: −1.199 eV per atom, from bcc K (space group Im-3m) and O₂ molecules.", "Magnetism: no moments survive from a start with parallel spins.", "Band gap (optB86b-vdW): 1.85 eV, indirect, from X to Γ. The least direct gap is 2.36 eV, at Γ."]}, "run_times": {"this_calculation": ["VASP, optB86b-vdW single point, 2 runs (3 atoms): 14 s (4×4×4 k-mesh, spin-polarised, light settings) and 22 s (7×7×7 k-mesh) on 16 vCPUs (Intel Xeon).", "The learned potential PET-OMat, finite-difference Hessian to precondition DFT's relaxation (3 atoms): 11 s on 4 vCPUs (AMD EPYC).", "VASP, optB86b-vdW relaxation (3 atoms, 4×4×4 k-mesh, 3 steps): 38 s on 16 vCPUs (Intel Xeon).", "VASP, optB86b-vdW single point with band energies (3 atoms, 5×5×5 k-mesh, bands at 75 k-points): 36 s on 16 vCPUs (Intel Xeon).", "Together these used 30 vCPU-minutes."]}}